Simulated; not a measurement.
{"formula": "C2H7K2NO13V2", "space_group": "P-1", "property": "effective masses", "method": {"name": "r²SCAN+U+rVV10 without spin–orbit coupling or phonons, as the bare bands' conductivity masses, averaged over each edge's carriers at 300 K", "program": "The DFT code and BoltzTraP2 26.3.1"}, "notes": ["A carrier's mass is the harmonic mean over directions.", "The distance to the next band is the least at one k-point, among the states within 0.1 eV of the edge.", "A density-of-states mass gives the effective density of states at 300 K, and can lie under the conductivity mass where a band isn't parabolic.", "Values are capped at 50 mₑ. A heavier mass is only rough, and the interpolation's noise can make it far too light.", "The remaining notes are on the crystal's structure and ground state.", "In our tests on oxides, the gap in r²SCAN with a U missed measured ones by 0.5 eV on average, and was about as often too wide as too narrow."], "caution": "Some of these results are doubtful; see the notes after them.", "values": {"electron_mass_mₑ": "over 50", "electron_masses_by_direction_mₑ": {"along [1−10]": 24, "at 6° from c": "over 50", "at 25° from [11−1]": "over 50"}, "electron_density_of_states_mass_mₑ": 16, "effective_density_of_conduction_states_at_300_K_per_cm3": 1.6e+21, "conduction_bottom_at": "Γ", "distance_to_the_next_conduction_band_eV": 0.04, "hole_mass_mₑ": "over 50", "hole_masses_by_direction_mₑ": {"at 14° from [1−10]": "over 50", "at 14° from c": "over 50", "at 26° from [11−1]": "over 50"}, "hole_density_of_states_mass_mₑ": 23, "effective_density_of_valence_states_at_300_K_per_cm3": 2.8e+21, "valence_top_at": "Γ", "distance_to_the_next_valence_band_eV": 0.0}, "structure": {"cell": {"a": 7.538, "b": 7.839, "c": 11.692, "alpha": 71.99, "beta": 72.96, "gamma": 65.67}, "sites": [["K", "2i", 0.2096, 0.4505, 0.0752], ["K", "2i", 0.2805, 0.2205, 0.5131], ["V", "2i", 0.1839, 0.6331, 0.6278], ["V", "2i", 0.3166, 0.8018, 0.8109], ["C", "2i", 0.2842, 0.7644, 0.23], ["C", "2i", 0.4601, 0.5839, 0.2543], ["O", "2i", 0.0246, 0.4853, 0.7117], ["O", "2i", 0.0419, 0.8756, 0.833], ["O", "2i", 0.0872, 0.3158, 0.3316], ["O", "2i", 0.1356, 0.8983, 0.5776], ["O", "2i", 0.1363, 0.6758, 0.8281], ["O", "2i", 0.1747, 0.2395, 0.9476], ["O", "2i", 0.2519, 0.5788, 0.4949], ["O", "2i", 0.2877, 0.059, 0.7495], ["O", "2i", 0.3277, 0.7972, 0.611], ["O", "2i", 0.3528, 0.7525, 0.9486], ["O", "2i", 0.4087, 0.4109, 0.7025], ["O", "2i", 0.4588, 0.443, 0.2241], ["O", "2i", 0.4905, 0.9362, 0.7159], ["N", "2i", 0.2487, 0.8988, 0.3052], ["H", "2i", 0.1124, 0.157, 0.0119], ["H", "2i", 0.1141, 1.0077, 0.2955], ["H", "2i", 0.1532, 0.7258, 0.2496], ["H", "2i", 0.2386, 0.8291, 0.396], ["H", "2i", 0.3109, 0.832, 0.1328], ["H", "2i", 0.225, 0.1823, 0.8761], ["H", "2i", 0.3587, 0.9585, 0.2824]], "relaxed_in": "r²SCAN+U+rVV10 (U = 1 eV on V)", "starting_structure": "a measured one from the Crystallography Open Database"}, "ground_state": {"method": "r²SCAN+U+rVV10", "program": "dft", "energy_above_hull_meV_per_atom": 447, "magnetic_order": "none"}, "notes_on_the_results": {"notes": ["Electrons, whose edge lies at Γ: 23.9 mₑ along [1−10], 78 at 6° from c and 190 at 25° from [11−1], with a harmonic mean of 50. Their density-of-states mass, with all bands and valleys, is 16.0 mₑ. At the edge's own wavevector, the next band lies 0.08 eV higher. Among the states within 0.1 eV of the edge, that vertical distance falls to about 0.04 eV.", "Holes, whose edge lies at Γ: 62 mₑ at 14° from [1−10], 120 at 14° from c and 310 at 26° from [11−1], with a harmonic mean of 110. Their density-of-states mass, with all bands and valleys, is 23.4 mₑ. At the edge's own wavevector, the next band lies 0.02 eV lower. Among the states within 0.1 eV of the edge, that vertical distance falls to zero."], "on_the_method": {"known_error": "We have no test on bands as narrow as its electrons' and holes', whose masses depend strongly on the functional and the U, and whose real carriers often hop as small polarons."}}, "run_times": {"this_property": ["r²SCAN+U+rVV10 single point with band energies, 5 runs (54 atoms, 80 k-points): from 34 s (bands at 1 k-point) to 2.4 min (bands at 320 k-points) on 16 vCPUs (Intel Xeon), summing to 6.9 min.", "BoltzTraP2, band interpolation and Boltzmann transport (54 atoms, 14 bands, 63 irreducible k-points): 4 s on 4 vCPUs (Intel Xeon).", "Together these used 1.8 vCPU-hours."]}}